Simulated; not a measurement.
{"formula": "CuZnP4O12", "space_group": "C2/c", "property": "orbital make-up of the electronic states", "method": {"name": "r²SCAN+U (U = 3 eV on Cu), with Löwdin's projections of the states", "program": "our DFT code", "known_error": "In our tests on eleven compounds of Cr to Ni, VASP's U, which acts on other orbitals than our DFT code's, gave the d states 1 to 9 points more of the valence edge, in one made the lowest empty state another band's, and moved the d states' centre up by up to 0.4 eV and the anion's p down by up to 0.6 in the five where those were compared, while another choice of orbitals often changes a share by 10 to 60% of itself."}, "notes": ["Our DFT code projects the states on free atoms' orbitals, made orthogonal by Löwdin's method, and our own script averages over energy, so counts and shares are approximate.", "A shell's centre is the mean energy of the middle 80% of its filled states, over all its element's atoms, and its marks are the means around their 10% and 90% points. Its count includes its share of the bonds, so a formally empty shell has one too.", "In our tests against measurement (in arXiv:1505.05245 and arXiv:2007.11150), r²SCAN put the d states of Zn and Cd 1.6 to 3.2 eV too high.", "Energies are from the valence-band top, and states are counted down to −12 eV, or −17 for Zn 3d. A shell may have gaps between its marks, so its centre is a mean and needn't be a level. Weight in a distant band can pull a mark far out, and the centre too.", "The U lowers the filled states of the shell that it acts on and raises the empty ones, so these figures depend on its size.", "The shares of the highest filled and the lowest empty state are means over any states that are degenerate with them. Those within 0.3 eV can differ, since a flatter band nearby can outweigh that state.", "The rest of the states lies in shells that aren't named, such as most elements' outer s, or in no orbital, as between the atoms. Most metals' empty p shells aren't projected on, so their neighbours' counts and shares take in part of that weight.", "The remaining notes are on the crystal's structure and ground state.", "In our tests on ten oxides and oxychlorides of divalent Cu, the gap in r²SCAN with a U missed measured ones by 0.4 eV on average, and was from 1.0 too narrow to 0.4 too wide.", "r²SCAN+U can choose the wrong magnetic order, or give one to a crystal that really has none."], "caution": "Some of these results are doubtful; see the notes after them.", "structure": {"cell": {"a": 12.178, "b": 8.193, "c": 9.668, "beta": 118.99}, "sites": [["Cu", "4c", 0.25, 0.25, 0], ["Zn", "4e", 0, 0.5557, 0.25], ["P", "8f", 0.0091, 0.2372, 0.4742], ["P", "8f", 0.1956, 0.0014, 0.6949], ["O", "8f", 0.0398, 0.3825, 0.4107], ["O", "8f", 0.0386, 0.2549, 0.9096], ["O", "8f", 0.088, 0.1253, 0.1701], ["O", "8f", 0.1313, 0.1234, 0.549], ["O", "8f", 0.205, 0.4136, 0.8278], ["O", "8f", 0.2384, 0.0817, 0.8488]], "relaxed_in": "r²SCAN+U (U = 3 eV on Cu)", "starting_structure": "a calculated one from the Materials Project"}, "values": {"filled_shells": {"Cu 3d": {"electrons_per_atom": 9.1, "centre_eV": -3.05, "lower_mark_eV": -5.4, "upper_mark_eV": -0.9}, "Zn 3d": {"electrons_per_atom": 10.0, "centre_eV": -3.48, "lower_mark_eV": -5.1, "upper_mark_eV": -1.5}, "P 3p": {"electrons_per_atom": 1.1, "centre_eV": -6.11, "lower_mark_eV": -10.4, "upper_mark_eV": -1.9}, "O 2p": {"electrons_per_atom": 5.1, "centre_eV": -3.32, "lower_mark_eV": -7.7, "upper_mark_eV": -0.8}}, "shares_within_0.3_eV_of_the_valence_band_top_percent": {"O 2p": 63, "Cu 3d": 28, "Zn 3d": 5, "P 3p": 1, "the rest": 3}, "shares_within_0.3_eV_of_the_conduction_band_bottom_percent": {"Cu 3d": 76, "O 2p": 16, "P 3p": 1, "the rest": 7}, "shares_of_the_highest_filled_state_percent": {"O 2p": 61, "Cu 3d": 32, "Zn 3d": 3, "P 3p": 1, "the rest": 3}, "shares_of_the_lowest_empty_state_percent": {"Cu 3d": 76, "O 2p": 15, "P 3p": 1, "the rest": 7}}, "ground_state": {"method": "r²SCAN+U", "program": "our DFT code", "energy_above_hull_meV_per_atom": 7, "magnetic_order": "antiferromagnetic"}, "notes_on_the_results": {"notes": ["What a shell has below the lowest energy that is counted, as in the 2s bands of N, O and F, is left out, so its count can be short. That limit may run through a band here, so the marks and centres of P 3p may depend on it.", "The remaining notes are on the crystal's structure and ground state.", "The electrons with a U may settle in several states, and this is the lowest that a search found in this cell."]}, "run_times": {"this_property": ["Our DFT code, r²SCAN+U single point with density of states (36 atoms, 4×4×4 k-mesh, 9×9×9 k-mesh for the density of states, spin-polarised): 5.5 min on 16 vCPUs (AMD EPYC)."]}}